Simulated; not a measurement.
{"formula": "TaW2", "space_group": "Cmcm", "property": "orbital make-up of the electronic states", "method": {"name": "r²SCAN, with Löwdin's projections of the states", "program": "our DFT code", "known_error": "In our tests on 61 crystals, our DFT code and VASP agreed within 0.05 eV on a centre and 1 point on a share nine times in ten, but another choice of orbitals often changes a share by 10 to 60% of itself, and typically moves a centre by 0.1 eV, or by 0.3 for an early metal's d and 0.7 for a metal's p."}, "notes": ["Our DFT code projects the states on free atoms' orbitals, made orthogonal by Löwdin's method, and our own script averages over energy, so counts and shares are approximate.", "A shell's centre is the mean energy of the middle 80% of its filled states, over all its element's atoms, and its marks are the means around their 10% and 90% points. Its count includes its share of the bonds, so a formally empty shell has one too.", "Energies are from the Fermi level, and states are counted down to −17 eV. A shell may have gaps between its marks, so its centre is a mean and needn't be a level. Weight in a distant band can pull a mark far out, and the centre too.", "Densities of states are of both spins, and are converged to about 5%, except beside narrow peaks and in dips. Those at the Fermi level are averaged over about 0.1 eV, so beside a steep edge they take in its tail.", "The rest of the states lies in shells that aren't named, such as most elements' outer s, or in no orbital, as between the atoms. Most metals' empty p shells aren't projected on, so their neighbours' counts and shares take in part of that weight.", "These states are calculated without spin–orbit coupling, which would split Ta 5d and W 5d."], "caution": "The crystal's structure or ground state is in some doubt; see the notes after the results.", "values": {"filled_shells": {"Ta 5d": {"electrons_per_atom": 4.0, "centre_eV": -2.35, "lower_mark_eV": -4.7, "upper_mark_eV": -0.7}, "W 5d": {"electrons_per_atom": 5.0, "centre_eV": -2.44, "lower_mark_eV": -4.6, "upper_mark_eV": -0.8}}, "states_at_the_fermi_level_per_eV_per_atom": 0.39, "mean_states_per_eV_per_atom_in_ranges_from_the_fermi_level": {"−1.5 to 0 eV": 1.08, "−0.3 to 0 eV": 0.49, "0 to 0.3 eV": 0.34, "0 to 1.5 eV": 0.39}, "shares_at_the_fermi_level_percent": {"W 5d": 50, "Ta 5d": 27, "the rest": 24}, "states_at_the_fermi_level_per_eV_per_atom_of_its_element": {"Ta 5d": 0.31, "W 5d": 0.29}}, "structure": {"cell": {"a": 3.203, "b": 13.646, "c": 4.526}, "sites": [["Ta", "4c", 0, 0.0829, 0.25], ["W", "4c", 0, 0.4134, 0.25], ["W", "4c", 0, 0.753, 0.25]], "relaxed_in": "r²SCAN", "starting_structure": "a calculated one from the Alexandria database"}, "ground_state": {"method": "r²SCAN", "program": "our DFT code", "energy_above_hull_meV_per_atom": 6, "magnetic_order": "none"}, "notes_on_the_results": {"notes": ["Within 1.5 eV of the Fermi level the density of states, per eV and atom and averaged over about 0.1 eV, is highest (1.67) at −1.20 eV. It stays above half of that from −2.83 to −0.53 eV, which reaches beyond those 1.5 eV. Within 1.5 eV of the Fermi level it is lowest (0.29) at +0.35 eV.", "The remaining notes are on the crystal's structure and ground state.", "The crystal lies 6 meV per atom above another structure of this formula, one from OQMD in space group I4/mmm."]}, "run_times": {"this_property": ["Our DFT code, r²SCAN single point with density of states (6 atoms, 968 k-points, 6,615-point k-mesh for the density of states): 21 s on 16 vCPUs (AMD EPYC)."]}}